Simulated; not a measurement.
{"formula": "CaY2Ge4O12", "space_group": "Cmme", "property": "relaxed structure and formation energy", "method": {"name": "r²SCAN", "program": "dft", "known_error": "On oxides and halides in our tests, it missed measured formation enthalpies by 0.07 eV per atom and volumes by 1% on average. Its competing phases and elements may have used any of our builds. Put on one zero, their energies agreed within 0.13 meV per atom in nine of ten, but about one magnetic run in fifty ended in another state."}, "notes": ["A learned potential took the relaxation's first steps, and DFT finished it. No distortion of lower symmetry was looked for, except any that an order of spins or orbitals brings, so the crystal may be unstable against one.", "The hull is built from a list of measured and predicted phases of these elements, in the same method. Most of those were relaxed by a learned potential and then loosely by DFT, which in a few left the potential's cell as it was.", "In our tests the cohesive energies of 22 transition metals missed by 0.4 eV per atom on average, and a compound carries its elements' errors in proportion.", "A label such as Y1 counts that element's sites, in the structure's order.", "Our list of phases has no other structure of this formula, so none was compared.", "The relaxed crystal is itself among the listed phases, one from the Materials Project.", "The gap in r²SCAN is typically 20 to 30% too narrow, by our tests."], "structure": {"cell": {"a": 14.159, "b": 14.182, "c": 5.071}, "sites": [["Ca", "4c", 0, 0, 0], ["Y", "4a", 0.25, 0, 0], ["Y", "4e", 0.25, 0.25, 0], ["Ge", "16o", 0.1141, 0.1356, 0.4959], ["O", "8m", 0, 0.1304, 0.6478], ["O", "8n", 0.126, 0.25, 0.336], ["O", "16o", 0.1224, 0.0546, 0.2465], ["O", "16o", 0.1927, 0.1347, 0.7572]], "relaxed_in": "r²SCAN", "before_relaxation": {"source": "a calculated one from the Materials Project", "space_group": "Cmme", "cell": {"a": 14.318, "b": 14.35, "c": 5.116}, "sites": [["Ca", "4c", 0, 0, 0], ["Y", "4a", 0.25, 0, 0], ["Y", "4e", 0.25, 0.25, 0], ["Ge", "16o", 0.114, 0.1351, 0.498], ["O", "8m", 0, 0.1288, 0.6532], ["O", "8n", 0.126, 0.25, 0.3384], ["O", "16o", 0.1222, 0.0555, 0.2453], ["O", "16o", 0.1928, 0.1344, 0.759]]}}, "values": {"formation_energy_eV_per_atom": -2.6, "energy_above_hull_meV_per_atom": 14, "cohesive_energy_eV_per_atom": 5.75, "band_gap_eV": 4.1, "gap_is_direct": true, "least_direct_gap_eV": 4.1, "density_g_per_cm3": 4.57, "volume_Å3_per_atom": 13.4, "magnetic_order": "none", "dimensions_of_bonding": 3, "is_polar": false, "nearest_neighbours_Å": {"Ge–O": 1.71, "Y–O": 2.2, "Ca–O": 2.27}, "neighbours": {"Ca": "6 O (4 at 2.27 and 2 at 2.57 Å) [CaO₆ octahedron, uneven bonds, angles 81 to 99°]", "Y1": "8 O (4 at 2.33 and 4 at 2.41 Å) [YO₈ square antiprism]", "Y2": "6 O (4 at 2.20 and 2 at 2.45 Å) [YO₆ octahedron, uneven bonds, angles 83 to 97°]", "Ge": "4 O at 1.71 to 1.82 Å [GeO₄ tetrahedron, angles 105 to 121°]", "O1": "2 Ge at 1.79 Å (129° apart) and 1 Ca at 2.57 Å", "O2": "2 Ge at 1.82 Å (126° apart) and 1 Y at 2.45 Å", "O3": "1 Ge at 1.71 Å, 1 Ca at 2.27 Å and 1 Y at 2.33 Å", "O4": "1 Ge at 1.73 Å and 2 Y at 2.20 and 2.41 Å"}, "shortest_distances_of_other_pairs_Å": {"Ge–Ge": 3.23, "Ca–Y": 3.54, "Y–Y": 3.55, "Ca–Ge": 3.55, "Y–Ge": 3.56}, "lowest_mixture_of_other_formulas": [{"formula": "Y2Ge2O7", "space_group": "Fd-3m", "share_of_atoms": 0.579, "formation_energy_eV_per_atom": -2.854, "structure_is_from": "the Materials Project"}, {"formula": "CaGe2O5", "space_group": "Pbam", "share_of_atoms": 0.421, "formation_energy_eV_per_atom": -2.285, "structure_is_from": "the Materials Project"}], "energy_above_that_mixture_meV_per_atom": 14}, "notes_on_the_results": {"notes": ["Through its 6 O, Ca shares edges with 2 Y, and corners with 8 Ge. Through its 8 O, Y1 shares edges with 2 Ca and 2 Y, and corners with 8 Ge. Through its 6 O, Y2 shares edges with 2 Y, and corners with 8 Ge. Through its 4 O, Ge shares corners with 2 Ca, 4 Y and 2 Ge (Ge–O–Ge 126 to 129°).", "The formation energy is relative to fcc Ca, hcp Y (ferromagnetic in r²SCAN, unlike the real metal; the moments lower that metal by about 40 meV per Y atom), diamond Ge and O₂ molecules.", "The CaGe₂O₅ in the mixture lies 2 meV per atom below a measured form, which is in space group P-1 (COD 8103645).", "No moments survive from a start with parallel spins.", "The band gap is direct, at Γ."]}, "run_times": {"relaxation_and_ground_state": ["The learned potential PET-MAD, first guess at the structure, which DFT may not use (38 atoms): 17 s on 4 vCPUs (AMD EPYC).", "r²SCAN single point, 2 runs (38 atoms): 41 s (24 k-points, spin-polarised) and 41 s (72 k-points) on 4 vCPUs (Intel Xeon 6975P-C).", "r²SCAN relaxation (38 atoms, 24 k-points, 5 steps): 27 s on 4 vCPUs (Intel Xeon 6975P-C).", "r²SCAN single point with band energies, 2 runs (38 atoms, 24 k-points): 20 s (bands at 4 k-points) and 31 s (bands at 26 k-points) on 4 vCPUs.", "Together these used 12 vCPU-minutes."]}}